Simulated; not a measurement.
{"formula": "C16H12N2S", "space_group": "P-1", "property": "band gap", "method": {"name": "HSE06, without phonons or spin–orbit coupling, but for the values that name the coupling", "program": "dft", "known_error": ""}, "notes": ["Coordinates of k are in the reciprocal axes of the conventional cell."], "values": {"band_gap_eV": 3.82, "gap_type": "indirect, but nearly direct", "valence_top_at": "Γ", "conduction_bottom_at": "zone-boundary point k = (0, 0.5, 0)", "least_direct_gap_eV": 3.84, "least_direct_gap_at": "zone-boundary point k = (0, 0.5, 0)", "band_gap_with_spin_orbit_eV": 3.82}, "structure": {"cell": {"a": 7.913, "b": 8.825, "c": 10.165, "alpha": 105.06, "beta": 104.01, "gamma": 105.12}, "sites": [["C", "2i", 0.0463, 0.2225, 0.0251], ["C", "2i", 0.0629, 0.351, 0.1449], ["C", "2i", 0.0755, 0.5785, 0.8565], ["C", "2i", 0.1084, 0.8333, 0.0981], ["C", "2i", 0.1971, 0.5798, 0.3778], ["C", "2i", 0.2237, 0.4258, 0.2848], ["C", "2i", 0.2314, 0.6339, 0.9789], ["C", "2i", 0.2262, 0.3019, 0.3675], ["C", "2i", 0.2457, 0.7614, 0.1], ["C", "2i", 0.2445, 0.0787, 0.6247], ["C", "2i", 0.2655, 0.0938, 0.768], ["C", "2i", 0.2619, 0.9416, 0.5322], ["C", "2i", 0.3081, 0.9721, 0.8194], ["C", "2i", 0.3021, 0.8178, 0.5834], ["C", "2i", 0.3295, 0.8359, 0.7286], ["C", "2i", 0.3972, 0.476, 0.2548], ["H", "2i", 0.0894, 0.2566, 0.3778], ["H", "2i", 0.1189, 0.9307, 0.1932], ["H", "2i", 0.1541, 0.1674, 0.0272], ["H", "2i", 0.2156, 0.1753, 0.5858], ["H", "2i", 0.2537, 0.2029, 0.8388], ["H", "2i", 0.2571, 0.1968, 0.3075], ["H", "2i", 0.247, 0.93, 0.4208], ["H", "2i", 0.3273, 0.983, 0.9314], ["H", "2i", 0.3387, 0.5787, 0.9802], ["H", "2i", 0.3323, 0.364, 0.4736], ["H", "2i", 0.3647, 0.7412, 0.7674], ["H", "2i", 0.3658, 0.8043, 0.1964], ["N", "2i", 0.3237, 0.6787, 0.4942], ["N", "2i", 0.47, 0.4894, 0.7756], ["S", "2i", 0.0289, 0.4169, 0.6942]], "relaxed_in": "r²SCAN+rVV10", "starting_structure": "a measured one from the Crystallography Open Database"}, "ground_state": {"method": "r²SCAN+rVV10", "program": "dft", "energy_above_hull_meV_per_atom": 233, "band_gap_eV": 3.05, "magnetic_order": "none"}, "notes_on_the_results": {"notes": ["Spin–orbit coupling doesn't change the gap in r²SCAN on this structure, and so is taken not to change HSE06's.", "The remaining notes are on the crystal's structure and ground state.", "Its volume ends 8% smaller than in the measured structure from which it began. The calculation leaves out thermal and zero-point expansion."]}, "run_times": {"this_property": ["HSE06 single point with band energies (62 atoms, 12 k-points, bands at 7 k-points): 37 s on 32 vCPUs (Intel Xeon).", "r²SCAN single point, 2 runs (62 atoms): 12 s (18 k-points) and 24 s (80 k-points) on 16 vCPUs (Intel Xeon).", "r²SCAN single point with band energies, 2 runs (62 atoms, 18 k-points): 22 s (bands at 38 k-points) and 28 s (bands at 77 k-points) on 16 vCPUs (Intel Xeon).", "r²SCAN+SOC single point with band energies (62 atoms, 18 k-points, with a search for the band edges over many further k-points): 52 s on 16 vCPUs (Intel Xeon).", "Together these used 57 vCPU-minutes.", "Of these, the runs added for a study of the band edges with spin–orbit coupling (methods run: r²SCAN, r²SCAN+SOC) used 37 vCPU-minutes.", "A calculation may also rest on runs that weren't added for it."]}}